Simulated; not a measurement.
{"formula": "FePd3", "space_group": "Imm2", "property": "magnetic ground state among collinear orders", "method": {"name": "r²SCAN", "program": "dft", "known_error": "On metals of V to Ni other than oxides and halides in our tests, it told rightly whether a magnet has a net moment or is an antiferromagnet in 82 of 96, made strong magnets' net moments 14% too large on average, and gave moments to 13 of 22 that have no magnetic order. Its competing phases and elements may have used any of our builds. Put on one zero, their energies agreed within 0.13 meV per atom in nine of ten, but about one magnetic run in fifty ended in another state."}, "notes": ["The moments are spins alone, and a site's is that within a sphere whose radius is about 0.4 of its atom's shortest bond.", "A label such as Pd1 counts that element's sites, in the structure's order.", "Moments that are too large can reverse the polarisation's sign, as they do in iron.", "r²SCAN puts the magnetic metals Cr, Fe and Co too low in energy beside many of their compounds, so one that has been made can seem unstable, most of all where that element is among its competing phases.", "In our tests r²SCAN made most magnetic metals' net moments too large, a few by over half. A weak moment can be several times too large, and even a large one may not be real."], "caution": "Some of these results are doubtful; see the notes after them.", "values": {"magnetic_order": "ferromagnetic", "kind_of_order_is_decided_in_this_method": true, "net_moment_μB_per_formula_unit": 4.28, "magnetisation_T": 0.86, "site_moments_μB": {"Fe": 3.48, "Pd1": 0.31, "Pd2": 0.31}, "spin_polarisation_at_fermi_level_percent": -50, "list_of_orders": [{"order": "parallel spins", "energy_meV_per_magnetic_atom": 0}, {"order": "spins opposed in none of the Fe–Fe pairs at 2.81 Å, half at 4.64 Å and 1/4 at 5.20 Å", "energy_meV_per_magnetic_atom": 53}, {"order": "spins opposed in none of the Fe–Fe pairs at 2.81 Å, all at 4.64 Å and half at 5.20 Å", "energy_meV_per_magnetic_atom": 67}, {"order": "spins opposed in half of the Fe–Fe pairs at 2.81 Å, none at 4.64 Å and 1/4 at 5.20 Å", "energy_meV_per_magnetic_atom": 82}, {"order": "spins opposed in all of the Fe–Fe pairs at 2.81 Å, none at 4.64 Å and half at 5.20 Å", "energy_meV_per_magnetic_atom": 114}]}, "measured": ["Measured on FePd3 (Cu3Au type, Pm-3m): ordered moment 2.7 μB (for Fe).", "Measured on FePd3 (ordered AuCu3 type, Pm-3m): ordered moment 2.73 μB (for Fe).", "Measured on FePd3 (Cu3Au type (L1_2), Pm-3m): saturation moment per atom 0.975 μB.", "Measured on FePd3 (Pm-3m): saturation moment per atom 1.09 μB (experimental moment per formula unit).", "Measured on FePd3 (Cu3Au type, Pm-3m): saturation moment per atom 1.06 μB (300 K).", "Measured on FePd3 (Pm-3m): saturation moment per atom 1.1 μB (magnetic induction)."], "structure": {"cell": {"a": 2.819, "b": 8.86, "c": 4.639}, "sites": [["Fe", "2a", 0, 0, 0], ["Pd", "2b", 0, 0.5, 0.024], ["Pd", "4d", 0, 0.2651, 0.6254]], "relaxed_in": "r²SCAN", "starting_structure": "a calculated one from the Alexandria database"}, "ground_state": {"method": "r²SCAN", "program": "dft", "energy_above_hull_meV_per_atom": 57}, "notes_on_the_results": {"notes": ["By their coarse meshes of k-points, the list's energies can be several meV off.", "The polarisation is averaged over about 0.1 eV, and is negative since it favours the minority spin.", "Another structure of this formula, one from the Materials Project in space group Pm-3m, lies 55 meV per atom below the crystal.", "This is the lowest state found from 11 collinear starts. The list's distances and energies, per Fe, are from rougher runs with fewer k-points, on the structure relaxed from parallel spins. With the two compared states relaxed and with the full k-points, the best other state (spins opposed in none of the pairs at 2.81 Å, all at 4.64 Å and half at 5.20 Å) lies 46 meV per Fe higher. The list leaves out further states, from +89 up.", "The best other state, which lay at +67 meV per Fe in the rougher runs, has relaxed into a structure that differs from the ground state's by a strain of up to 2.2% and shifts of up to 0.06 Å. A start with parallel spins that is relaxed from there reaches no clearly lower form."]}}